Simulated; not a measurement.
{"formula": "C10H11NO3S", "space_group": "P-1", "property": "relaxed structure and formation energy", "method": {"name": "r²SCAN+rVV10", "program": "dft", "known_error": "On molecular and organic crystals with hydrogen in our tests, none with a Hubbard U, it put 14 formation energies 0.1 eV per atom below their measured enthalpies, and made volumes 5% too small, on average. Its competing phases and elements may have used any of our builds. Put on one zero, their energies agreed within 0.13 meV per atom in nine of ten, but about one magnetic run in fifty ended in another state."}, "notes": ["The hull is built from a list of measured and predicted phases of these elements, in the same method. Most of those were relaxed by a learned potential and then loosely by DFT, which in a few left the potential's cell as it was.", "The formation energy leaves out zero-point energy, which matters with so much hydrogen.", "The cohesive energy is relative to free atoms, and not to free molecules.", "An organic compound can lie far above the hull and still keep, since its bonds change only over high barriers.", "The groups are judged by their atoms' distances, and leave out bonds to metals.", "A label such as C1 counts that element's sites, in the structure's order.", "The formation energy is relative to graphite, H₂ molecules, O₂ molecules, N₂ molecules and orthorhombic S₈.", "Our list of phases has no other structure of this formula, so none was compared.", "In a crystal of molecules, the gap in r²SCAN+rVV10 was typically 35 to 45% narrower than by G₀W₀ in our tests."], "values": {"formation_energy_eV_per_atom": -0.236, "energy_above_hull_meV_per_atom": 227, "cohesive_energy_eV_per_atom": 4.82, "band_gap_eV": 3.69, "gap_is_direct": false, "least_direct_gap_eV": 3.71, "density_g_per_cm3": 1.55, "volume_Å3_per_atom": 9.25, "magnetic_order": "none", "covalent_groups_of_non_metals_per_formula_unit": {"C10H11NO3S": 1}, "dimensions_of_bonding": 0, "is_polar": false, "nearest_neighbours_Å": {"C–H": 1.08, "C–N": 1.3, "C–O": 1.31, "C–C": 1.38, "O–S": 1.44}, "neighbours": {"C1, C2, C4 and C6": "1 H at 1.08 to 1.09 Å and 2 C at 1.38 to 1.40 Å (C–C–C 117 to 121°)", "C3 and C10": "3 H at 1.09 Å and 1 C at 1.51 Å", "C5": "3 C (2 at 1.39 and 1 at 1.47 Å)", "C7": "1 N at 1.30 Å, 1 O at 1.31 Å (N–C–O 125°) and 1 C at 1.47 Å", "C8": "1 H at 1.09 Å, 1 O at 1.48 Å and 2 C at 1.51 Å", "C9": "2 C at 1.38 and 1.39 Å (123° apart) and 1 S at 1.77 Å", "H1, H2, H3, H4, H5, H6, H7, H8, H9, H10 and H11": "1 C at 1.08 to 1.09 Å", "O1": "2 C at 1.31 and 1.48 Å (118° apart)", "O2 and O3": "1 S at 1.44 Å", "N": "1 C at 1.30 Å and 1 S at 1.65 Å (C–N–S 110°)", "S": "2 O at 1.44 Å (117° apart), 1 N at 1.65 Å and 1 C at 1.77 Å"}, "lowest_mixture_of_other_formulas": [{"formula": "C", "share_of_atoms": 0.375}, {"formula": "H2O", "space_group": "R-3", "share_of_atoms": 0.346, "formation_energy_eV_per_atom": -1.067, "structure_is_from": "the Materials Project"}, {"formula": "(NH4)2S", "space_group": "Fm-3m", "share_of_atoms": 0.159, "formation_energy_eV_per_atom": -0.377, "structure_is_from": "OQMD"}, {"formula": "(NH4)2S5", "space_group": "P2_1/c", "share_of_atoms": 0.072, "formation_energy_eV_per_atom": -0.3, "structure_is_from": "the Materials Project"}, {"formula": "CH4", "space_group": "I-43m", "share_of_atoms": 0.048, "formation_energy_eV_per_atom": -0.258, "structure_is_from": "the Materials Project"}], "energy_above_that_mixture_meV_per_atom": 227}, "structure": {"cell": {"a": 8.093, "b": 8.515, "c": 8.666, "alpha": 99.41, "beta": 108.05, "gamma": 115.44}, "sites": [["C", "2i", -0.0159, 0.3832, 0.1534], ["C", "2i", 0.0816, 0.8381, 0.1055], ["C", "2i", 0.0946, 0.7868, 0.5185], ["C", "2i", 0.1474, 0.7492, 1.0111], ["C", "2i", 0.1188, 0.2086, 0.9704], ["C", "2i", 0.1853, 0.4284, 0.2314], ["C", "2i", 0.2284, 0.1359, 0.9041], ["C", "2i", 0.2487, 0.9591, 0.6743], ["C", "2i", 0.2475, 0.3383, 0.1361], ["C", "2i", 0.3796, 0.116, 0.6281], ["H", "2i", -0.0003, 0.6746, 0.552], ["H", "2i", -0.0029, 0.8153, 0.4235], ["H", "2i", 0.0725, 0.5489, 0.7784], ["H", "2i", 0.1845, 0.9432, 0.2324], ["H", "2i", 0.1752, 0.741, 0.4604], ["H", "2i", 0.3037, 0.7842, 0.0638], ["H", "2i", 0.2868, 0.5277, 0.3614], ["H", "2i", 0.2863, 0.1392, 0.5236], ["H", "2i", 0.3403, 0.931, 0.7754], ["H", "2i", 0.4761, 0.0802, 0.585], ["H", "2i", 0.4754, 0.2445, 0.7384], ["O", "2i", 0.1318, 0.0171, 0.7467], ["O", "2i", 0.3575, 0.4751, 0.7889], ["O", "2i", 0.4785, 0.7235, 0.6703], ["N", "2i", 0.4149, 0.1947, 0.0065], ["S", "2i", 0.4826, 0.348, 0.1909]], "relaxed_in": "r²SCAN+rVV10", "before_relaxation": {"source": "a measured one from the Crystallography Open Database", "space_group": "P-1", "cell": {"a": 8.19, "b": 8.836, "c": 8.905, "alpha": 101.62, "beta": 106.69, "gamma": 114.9}, "sites": [["C", "2i", 0.0014, 0.3885, 0.1638], ["C", "2i", 0.064, 0.8267, 0.0923], ["C", "2i", 0.0968, 0.7968, 0.5278], ["C", "2i", 0.1264, 0.7379, 0.9965], ["C", "2i", 0.1306, 0.2151, 0.9794], ["C", "2i", 0.196, 0.4296, 0.2379], ["C", "2i", 0.2387, 0.144, 0.9101], ["C", "2i", 0.2525, 0.9661, 0.679], ["C", "2i", 0.2562, 0.3397, 0.142], ["C", "2i", 0.3825, 0.1113, 0.6336], ["H", "2i", 0.0125, 0.7119, 0.5631], ["H", "2i", 0.0188, 0.8247, 0.4474], ["H", "2i", 0.044, 0.5522, 0.776], ["H", "2i", 0.1501, 0.9114, 0.2009], ["H", "2i", 0.1599, 0.7462, 0.4768], ["H", "2i", 0.257, 0.7642, 0.0413], ["H", "2i", 0.2818, 0.5136, 0.3468], ["H", "2i", 0.3014, 0.1315, 0.5476], ["H", "2i", 0.3341, 0.9387, 0.7604], ["H", "2i", 0.4617, 0.0753, 0.5924], ["H", "2i", 0.4674, 0.2201, 0.7319], ["O", "2i", 0.1423, 0.0287, 0.7539], ["O", "2i", 0.3594, 0.4832, 0.785], ["O", "2i", 0.4815, 0.7249, 0.6807], ["N", "2i", 0.4194, 0.1989, 0.0072], ["S", "2i", 0.4845, 0.3467, 0.191]]}}, "measured": ["Measured at an unlisted temperature: a = 8.190 Å, b = 8.836 Å, c = 8.905 Å, α = 101.62°, β = 106.69° and γ = 114.90° (Khan et al., Acta Crystallographica E, 2012; COD 2233548). The relaxed volume is 7.5% smaller. In the measured cell, the relaxed fractional coordinates put every atom but H within 0.16 Å of its measured place, and every H within 0.32 Å. A measured place of H is often rough, above all where it was found with X-rays, which hardly see H and put it too near the atom that it is bonded to."], "notes_on_the_results": {"notes": ["DFT reaches this structure both by itself and after a learned potential has taken the relaxation's first steps. No distortion of lower symmetry was looked for, except any that an order of spins or orbitals brings, so the crystal may be unstable against one.", "Its volume ends 7% smaller than in the measured structure from which it began. The calculation leaves out thermal and zero-point expansion.", "The strongest bonds, judged by their lengths, form separate C₁₀H₁₁O₃NS groups, and the shortest contact between those is H–H at 2.08 Å. Between atoms other than H it is C–O at 3.07 Å.", "No moments survive from a start with parallel spins.", "The band gap is indirect, from the zone-boundary point k = (0, 0, 0.5) to a point near k = (0.4, 0.27, −0.2). The least direct gap lies at the zone-boundary point k = (0, 0, 0.5). Here k is in the reciprocal axes of the conventional cell."]}, "run_times": {"relaxation_and_ground_state": ["The learned potential PET-MAD, first guess at the structure, which DFT may not use (52 atoms): 52 s on 4 vCPUs (AMD EPYC).", "r²SCAN+rVV10 single point, 2 runs (52 atoms, 3×3×3 k-mesh, spin-polarised): 16 s each on 16 vCPUs (Intel Xeon).", "r²SCAN+rVV10 relaxation, 4 runs (52 atoms): from 18 s (3×3×3 k-mesh, 2 steps) to 32 s (3×3×3 k-mesh, 15 steps) on 16 vCPUs, summing to 1.8 min.", "r²SCAN+rVV10 single point with band energies, 2 runs (52 atoms, 3×3×3 k-mesh): 14 s (bands at 46 k-points) and 41 s (bands at 120 k-points) on 16 vCPUs (Intel Xeon).", "Together these used 55 vCPU-minutes."]}}